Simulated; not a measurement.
{"formula": "ScNb2Ga4", "space_group": "I4/mmm", "property": "relaxed structure and formation energy", "method": {"name": "r²SCAN", "program": "dft", "known_error": "On alloys and other crystals with few anions or none in our tests, it missed measured formation enthalpies by 0.05 eV per atom and volumes by 1.5% on average. Its competing phases and elements may have used any of our builds. Put on one zero, their energies agreed within 0.13 meV per atom in nine of ten, but about one magnetic run in fifty ended in another state."}, "notes": ["A learned potential took the relaxation's first steps, and DFT finished it. No distortion of lower symmetry was looked for, except any that an order of spins or orbitals brings, so the crystal may be unstable against one.", "The hull is built from a list of measured and predicted phases of these elements, in the same method. Most of those were relaxed by a learned potential and then loosely by DFT, which in a few left the potential's cell as it was.", "In our tests the cohesive energies of 22 transition metals missed by 0.4 eV per atom on average, and a compound carries its elements' errors in proportion.", "The states at the Fermi level are averaged over about 0.1 eV.", "The formation energy is relative to hcp Sc (ferromagnetic in r²SCAN, unlike the real metal; the moments lower that metal by about 40 meV per Sc atom), bcc Nb and α-Ga.", "Our list of phases has no other structure of this formula, so none was compared."], "values": {"formation_energy_eV_per_atom": -0.501, "energy_above_hull_meV_per_atom": 8, "cohesive_energy_eV_per_atom": 4.54, "band_gap_eV": 0.0, "states_at_fermi_level_per_eV_per_atom": 0.34, "unenhanced_sommerfeld_coefficient_mJ_per_K2_per_mol_of_atoms": 0.8, "density_g_per_cm3": 7.0, "volume_Å3_per_atom": 17.27, "magnetic_order": "none", "dimensions_of_bonding": 3, "is_polar": false, "nearest_neighbours_Å": {"Ga–Ga": 2.62, "Nb–Ga": 2.76, "Sc–Ga": 2.82}, "neighbours": {"Sc": "12 Ga (4 at 2.82 and 8 at 3.33 Å) and 8 Nb at 3.58 Å", "Nb": "8 Ga at 2.76 Å, 2 Nb at 2.77 Å and 4 Sc at 3.58 Å", "Ga": "4 Ga (2 at 2.62 and 2 at 2.93 Å), 4 Nb at 2.76 Å and 3 Sc (1 at 2.82 and 2 at 3.33 Å)"}, "lowest_mixture_of_other_formulas": [{"formula": "ScGa2", "space_group": "Imma", "share_of_atoms": 0.429, "formation_energy_eV_per_atom": -0.624, "structure_is_from": "the Materials Project"}, {"formula": "Nb3Ga2", "space_group": "P4/mbm", "share_of_atoms": 0.357, "formation_energy_eV_per_atom": -0.449, "structure_is_from": "the Materials Project"}, {"formula": "NbGa2", "space_group": "Pnma", "share_of_atoms": 0.214, "formation_energy_eV_per_atom": -0.378, "structure_is_by_analogy": true}], "energy_above_that_mixture_meV_per_atom": 8}, "structure": {"cell": {"a": 6.606, "c": 5.541}, "sites": [["Sc", "2a", 0, 0, 0], ["Nb", "4d", 0, 0.5, 0.25], ["Ga", "8h", 0.3015, 0.3015, 0]], "relaxed_in": "r²SCAN", "before_relaxation": {"source": "a calculated one from the Alexandria database", "space_group": "I4/mmm", "cell": {"a": 6.65, "c": 5.582}, "sites": [["Sc", "2a", 0, 0, 0], ["Nb", "4d", 0, 0.5, 0.25], ["Ga", "8h", 0.3008, 0.3008, 0]]}}, "notes_on_the_results": {"notes": ["The relaxed crystal is itself among the listed phases, one built by analogy with a form of ScV₂Ga₄.", "No lower state came from starting with parallel spins."]}, "run_times": {"relaxation_and_ground_state": ["The learned potential PET-MAD, first guess at the structure, which DFT may not use (7 atoms): 17 s on 4 vCPUs (AMD EPYC).", "r²SCAN single point, 5 runs (7 atoms): from 6 s (256 k-points, light settings) to 10 s (256 k-points, spin-polarised, light settings) on 4 vCPUs (AMD EPYC), summing to 45 s.", "r²SCAN relaxation (7 atoms, 7×7×7 k-mesh, 5 steps): 12 s on 4 vCPUs (AMD EPYC).", "r²SCAN single point with band energies (7 atoms, 7×7×7 k-mesh, bands at 163 k-points): 17 s on 4 vCPUs (AMD EPYC).", "Together these used 6.1 vCPU-minutes."]}}